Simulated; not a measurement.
{"formula": "MnSc2TiO6", "space_group": "P2_1/c", "property": "Bader charges", "method": {"name": "r²SCAN+U (U = 1.7 eV on Mn and 1.4 eV on Ti), with Bader's analysis of the density", "program": "our DFT code", "known_error": "In our tests on over 100 crystals, our DFT code's and VASP's mean charges of an element differed by 0.01 e in the median, and by about 0.3 e at most, in perchlorates, where our DFT code's match a calculation with all the electrons."}, "notes": ["A Bader charge is not an oxidation state: in a salt it's usually smaller, and in an alloy it also counts how the atoms share the space.", "Our own script averages the atoms' charges, and gives any maximum of the density on a bond between two like atoms of a non-metal or metalloid to those atoms.", "The remaining notes are on the crystal's structure and ground state.", "In our tests on oxides of divalent Mn or Ni, the gap in r²SCAN with a U was mostly too narrow, by up to 1.8 eV.", "r²SCAN+U can choose the wrong magnetic order, or give one to a crystal that really has none."], "values": {"mean_charges_e": {"Mn": 1.54, "Sc": 2.1, "Ti": 2.37, "O": -1.35}, "mean_basin_volumes_Å3": {"Mn": 9.6, "Sc": 8.7, "Ti": 6.7, "O": 12.5}}, "structure": {"cell": {"a": 5.129, "b": 5.426, "c": 9.223, "beta": 122.31}, "sites": [["Mn", "2a", 0, 0, 0], ["Sc", "4e", 0.2103, 0.0557, 0.7287], ["Ti", "2d", 0.5, 0, 0.5], ["O", "4e", 0.1364, 0.1745, 0.4507], ["O", "4e", 0.2236, 0.7068, 0.3977], ["O", "4e", 0.4213, 0.0921, 0.2724]], "relaxed_in": "r²SCAN+U (U = 1.7 eV on Mn and 1.4 eV on Ti)", "starting_structure": "a calculated one from the Open Quantum Materials Database"}, "ground_state": {"method": "r²SCAN+U", "program": "our DFT code", "energy_above_hull_meV_per_atom": 74, "magnetic_order": "antiferromagnetic"}, "run_times": {"this_property": ["Our DFT code, r²SCAN+U single point with Bader charges (40 atoms, 96 k-points, spin-polarised): 48 s on 16 vCPUs (AMD EPYC)."]}}